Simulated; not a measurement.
{"formula": "Mg3Ru3Ge2Si", "space_group": "P-62m", "property": "Mössbauer parameters", "of": {"nucleus": "99Ru"}, "method": {"name": "r²SCAN", "program": "dft", "known_error": "In our tests its isomer shifts missed 11 measured ones by 0.06 mm/s on average, of a range of 1.9."}, "notes": ["The parameters are for atoms at rest. Velocities are for the γ ray of 89.4 keV. The coupling is eQVzz, for the excited level's tabulated quadrupole moment Q of +231 mb (Stone, IAEA, INDC(NDS)-0833, 2021).", "The isomer shift is against Ru metal, from the density at the nucleus by a straight line that is fitted to the measured shifts of 11 sites. Four of those are complex ions, which we calculated in salts of our own choice. We haven't compared this nucleus's calculated couplings with measured ones."], "structure": {"cell": {"a": 6.877, "c": 3.277}, "sites": [["Mg", "3f", 0.385, 0, 0], ["Ru", "3g", 0.7397, 0, 0.5], ["Ge", "2d", "1/3", "2/3", 0.5], ["Si", "1a", 0, 0, 0]], "relaxed_in": "r²SCAN", "starting_structure": "a guess, made by putting other elements into another crystal's structure, and relaxing or resizing it with learned potentials"}, "values": {"sites": {"Ru": {"isomer_shift_mm_per_s": -0.49, "quadrupole_coupling_mm_per_s": 0.4, "Vzz_1e21_V_per_m2": 5.19, "asymmetry": 0.07, "Vzz_axis": "along c"}}}, "ground_state": {"method": "r²SCAN", "program": "dft", "energy_above_hull_meV_per_atom": 7, "magnetic_order": "none"}, "notes_on_the_results": {"notes": ["By Löwdin's projections, Ru's d orbitals hold 7.74 electrons, and dxy + dx²−y² − (dxz + dyz)/2 − dz² is +0.01, with z along the axis of Vzz. These counts move charge from anions to cations, so they compare only between sites with like neighbours, and to about 0.03 electron. A positive imbalance makes Vzz more positive, but uneven p orbitals, which aren't counted, often outweigh it."]}, "run_times": {"this_property": ["r²SCAN single point with electric field gradients (9 atoms, 3,600 k-points): 21 s on 16 vCPUs (AMD EPYC).", "r²SCAN single point with electric field gradients (9 atoms, 1,900 k-points): 41 s on 4 vCPUs (AMD EPYC).", "r²SCAN single point (9 atoms, 735 k-points): 29 s on 4 vCPUs (AMD EPYC).", "Together these used 10 vCPU-minutes."]}}